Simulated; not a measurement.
{"formula": "CuGaCl4", "space_group": "Pna2_1", "property": "band gap under pressure", "method": {"name": "r²SCAN, from cells of slightly less and more volume with the shape and atoms relaxed, at 0 K", "program": "dft", "known_error": "In our tests of r²SCAN on nine mostly stiff crystals without moments, the gap's dE/d ln V was on average 1.0 eV from the measured one and its dE/dP 7 meV per GPa, though a soft crystal's error per GPa can be many times that."}, "notes": ["The remaining notes are on the crystal's structure and ground state.", "r²SCAN puts Cu's and Ag's filled d levels too high, so such a compound's gap is typically 1 to 2 eV too narrow, and can close."], "caution": "Some of these results are doubtful; see the notes after them.", "structure": {"cell": {"a": 12.838, "b": 7.704, "c": 6.152}, "sites": [["Cu", "4a", 0.1633, 0.0077, 0], ["Ga", "4a", 0.0872, 0.7578, 0.4958], ["Cl", "4a", 0.0744, 0.2516, 0.8801], ["Cl", "4a", 0.0924, 0.7578, 0.8529], ["Cl", "4a", 0.1644, 0.9933, 0.3745], ["Cl", "4a", 0.1665, 0.5248, 0.3737]], "relaxed_in": "r²SCAN", "starting_structure": "a calculated one from the Materials Cloud three-dimensional crystals database, as copied in the data set Massive Atomic Diversity"}, "values": {"gap_slope_with_pressure_meV_per_GPa": 37.9, "gap_slope_with_log_volume_eV": -0.33, "least_direct_gap_slope_with_log_volume_eV": -0.33, "hydrostatic_bulk_modulus_GPa": 8.8}, "ground_state": {"method": "r²SCAN", "program": "dft", "energy_above_hull_meV_per_atom": 0, "band_gap_eV": 2.35, "magnetic_order": "none"}, "notes_on_the_results": {"notes": ["With 2% less and more volume (steps of 0.02 in ln V), and the shape and atoms relaxed, the pressure changes by +0.20 and −0.15 GPa, which is a bulk modulus of 8.8 GPa. Each 1% of volume changes a by 0.17%, b by 0.63% and c by 0.20%.", "The r²SCAN gap changes by +8 meV when squeezed and by −6 meV when stretched, so dE/d ln V is −0.33 eV and dE/dP is 37.9 meV per GPa.", "The gap stays direct, so the least direct gap has nearly the same slope.", "A slope of under 1 eV in the volume is within the method's error, so even its sign is unsure."]}, "run_times": {"this_property": ["r²SCAN relaxation in a fixed cell, 6 runs (24 atoms, 90 k-points): from 13 s (1 step) to 1.7 min (5 steps) on 16 vCPUs, summing to 5.3 min.", "r²SCAN single point with band energies, 3 runs (24 atoms, 18 k-points, bands at 33 k-points): 10 to 28 s each on 16 vCPUs, summing to 62 s.", "Together these used 1.7 vCPU-hours."]}}